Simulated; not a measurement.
{"material": "amorphous Si₇₈B₂₂ oxynitride with 36% N", "nominal_atomic_percent": {"B": 8.46, "N": 22.16, "O": 39.4, "Si": 29.98}, "how_its_cells_were_made": "The learned potential PET-MAD-S 1.6 cooled 6 melts of about 102 atoms (starting temperature 3900 to 4400 K) at 110 to 120 K/ps, with its pressure corrected to DFT's, to 45% of their starting temperature, and then to 300 K in a few ps. VASP, in r²SCAN+rVV10 without spin, then relaxed each glass's atoms and volume at 0 K. Springs kept the hot anions from pairing. So fast a quench leaves more disorder than a real glass has, and the composition may really crystallise or unmix.", "caution": "Some of these results are doubtful; see the notes after them.", "cell": "Number 4 of 6. One cell's values scatter about the glass's.", "atoms_in_the_cell": {"B": 9, "N": 23, "O": 41, "Si": 31}, "structure": {"method": "A learned potential's quench, last relaxed in r²SCAN+rVV10 by our DFT code.", "cubic_cell_side_angstrom": 10.905, "positions_angstrom": {"B": [[9.58, 10.47, 2.0], [8.43, 10.64, 6.93], [3.47, 5.81, 3.67], [6.61, 9.04, 4.13], [9.17, 3.25, 0.17], [4.2, 0.73, 9.99], [10.23, 4.15, 2.69], [10.78, 9.88, 6.36], [3.53, 9.29, 10.83]], "N": [[8.03, 9.0, 4.43], [8.09, 6.88, 6.36], [2.57, 8.2, 10.66], [3.64, 9.0, 6.17], [2.14, 0.95, 2.83], [9.35, 7.21, 8.78], [1.53, 4.02, 7.74], [5.08, 3.28, 1.09], [4.33, 4.82, 3.33], [3.4, 1.22, 0.21], [3.85, 9.71, 1.32], [8.29, 4.51, 5.44], [9.79, 2.92, 7.0], [4.07, 8.08, 8.6], [10.01, 6.87, 4.04], [1.94, 5.62, 3.71], [10.47, 3.21, 0.14], [9.74, 0.01, 6.43], [5.15, 1.43, 9.02], [3.54, 5.79, 8.89], [10.49, 5.84, 6.72], [10.87, 5.23, 1.93], [0.43, 3.1, 2.81]], "O": [[1.23, 7.25, 8.49], [10.37, 0.29, 2.81], [10.6, 8.62, 6.85], [6.65, 3.32, 3.43], [7.51, 0.71, 7.13], [6.8, 2.99, 7.38], [8.96, 4.02, 2.97], [2.3, 3.71, 1.03], [4.33, 3.71, 7.48], [3.37, 3.33, 9.7], [6.02, 8.45, 5.3], [1.34, 10.18, 0.96], [4.85, 6.54, 6.52], [8.0, 9.35, 7.18], [8.96, 0.22, 0.98], [8.29, 4.85, 8.19], [2.86, 10.67, 7.69], [4.05, 10.2, 9.84], [7.66, 7.1, 2.73], [5.96, 7.96, 0.98], [8.3, 9.15, 10.32], [6.43, 10.5, 0.83], [7.87, 3.24, 0.26], [8.48, 6.84, 0.35], [3.87, 7.13, 4.1], [7.54, 0.51, 9.59], [6.53, 5.4, 0.95], [8.61, 1.97, 4.73], [9.42, 9.1, 2.21], [5.64, 10.05, 7.83], [2.58, 2.97, 4.59], [1.08, 7.76, 2.18], [5.99, 4.05, 9.58], [0.3, 1.53, 4.89], [4.6, 1.97, 3.31], [5.84, 9.49, 3.17], [0.3, 4.11, 5.17], [3.34, 0.57, 5.21], [1.07, 10.14, 5.74], [6.46, 6.71, 8.57], [10.76, 8.25, 10.81]], "Si": [[7.81, 10.55, 10.9], [9.85, 1.65, 5.81], [3.22, 1.61, 4.02], [8.24, 3.72, 7.03], [2.62, 10.33, 6.09], [5.49, 3.05, 8.39], [7.64, 8.39, 5.97], [3.57, 2.94, 0.32], [2.7, 7.27, 9.19], [0.21, 4.2, 6.85], [8.9, 8.01, 3.32], [1.19, 8.55, 0.75], [4.86, 6.65, 8.15], [8.0, 6.42, 8.04], [5.5, 9.41, 1.58], [8.04, 3.41, 4.18], [0.57, 6.45, 3.01], [4.42, 7.7, 5.47], [7.13, 6.84, 1.23], [6.44, 0.44, 8.37], [3.01, 4.22, 8.37], [9.28, 7.88, 10.31], [10.71, 7.23, 7.71], [6.36, 3.98, 0.23], [9.3, 5.96, 5.48], [0.72, 3.84, 1.16], [5.12, 3.49, 2.86], [2.7, 0.13, 1.4], [1.49, 4.03, 4.11], [4.09, 9.57, 7.85], [0.53, 1.38, 3.3]]}}, "density": {"method": "The volume that VASP's r²SCAN+rVV10 gave after the learned potential's quench.", "known_error": "It was 4% from the measured density (root mean square) in 45 oxide glasses and dense films.", "g_per_cm3": 2.49}, "thermal_conductivity": {"method": "Calculated by the harmonic theory of Allen and Feldman, in r²SCAN+rVV10 without spin, by our plane-wave PAW DFT code. That relaxed the cell's atoms again at its volume, to 0.003 eV/Å, and found its force constants by perturbation theory, at 500 eV and Γ. They were interpolated to 4×4×4 wavevectors, with the long-ranged forces of the Born charges. A mode's diffusivity sums its couplings to the others by the heat flux, and we gave that sum's delta function a Gaussian's standard deviation of 1.7 meV, which is four spacings of the lower half of the modes. The modes have Bose–Einstein statistics, and the structure is frozen at every temperature. Anharmonicity, the long free paths of sound waves, any electrons' heat and a film's interfaces are left out.", "known_error": "It usually reads low, and it failed its check on films. For about 55 bulk oxide glasses at room temperature, it gave a median 0.8 of the measured value, and 0.65 to 1.1 for eight in ten. About a quarter of those were measured as diffusivities, which we multiplied by our own heat capacities. For 19 oxide and nitride films the median was 0.8 too, but that range was 0.5 to 1.6, and it predicted the changes between one laboratory's films no better than assuming none. In–Zn and In–Ga–Zn oxides read 0.45 to 0.75, and no oxide of Hf or Zr could be checked. Other temperatures are nearly unchecked, and the cold values can be much lower still, as Si₃N₄'s was at 100 K.", "at_300_k_w_per_m_k": 1.02, "along_x_y_and_z_at_300_k_w_per_m_k": [1.23, 1.0, 0.836], "by_temperature_w_per_m_k": {"100 K": 0.417, "150 K": 0.635, "200 K": 0.8, "250 K": 0.925, "300 K": 1.02, "400 K": 1.15, "500 K": 1.24, "600 K": 1.3}}, "dielectric_response": {"method": "Perturbation theory in r²SCAN+rVV10 by our DFT code, on a shifted 2×2×2 mesh, with the ions' part from the harmonic modes at Γ. One soft mode can dominate that part in a cell.", "known_error": "These weren't themselves checked against measurements. In 356 oxide cells both constants were a median 2% above those of a method in VASP, whose static constant erred by about 25% against measured oxides. That one was 1.6 to 1.8 times too high for five of nine films with much La or Zr, and only 0.4 to 0.6 of the four highest measured constants, those of Nb₂O₅, SrTa₂O₆, LaLuO₃ and a bismuth borate.", "electronic_dielectric_constant": 2.79, "static_dielectric_constant": 5.36, "mean_born_charges_e": {"B": 2.16, "N": -2.07, "O": -1.8, "Si": 3.29}}, "notes_on_the_results": {"caution": ["In this cell, as last relaxed in r²SCAN+rVV10 by our DFT code, boron has only two neighbours within 2 Å at 1 of 9 sites. The learned potential's fast quench often leaves such atoms, which a real glass needn't have. In r²SCAN+rVV10, cells with them typically have a harmonic mode at 1,800 to 2,100 cm⁻¹, which cells without them lack."]}, "run_times": ["r²SCAN+rVV10 relaxation, perturbation theory with a field and Allen–Feldman sums in our DFT code (104 atoms): 409 s on 16 vCPUs (AMD EPYC)."]}